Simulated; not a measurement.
{"formula": "AgAlO2", "space_group": "P6_3/mmc", "property": "vacancy", "of": {"defect": "Al vacancy", "charge": 0}, "method": {"name": "r²SCAN supercell, relaxed in a fixed cell", "program": "dft", "known_error": "In 25 pure metals the vacancy's energy was 0.3 eV from the measured one on average and up to 1.1 eV off, and five vacancies other than O's in compounds with a gap were 0.2 to 1.1 eV too low; no alloy or metallic compound was checked, and of magnetic compounds only two oxides, whose O vacancies were 0.3 and 0.9 eV too high."}, "notes": ["Those differ slightly, which adds to the error of any difference between the runs, and can by itself fail a check.", "It is in a supercell of 96 atoms that repeats every 10.0 Å.", "In the compound the chemical potential of Al is at most its element's, and wherever it is lower, the vacancy costs less by as much.", "Only the neutral defect was calculated, though in a crystal with a gap a charged one may cost less.", "The remaining notes are on the crystal's structure and ground state.", "r²SCAN puts Cu's and Ag's filled d levels too high, so such a compound's gap is typically 0.8 to 1.5 eV too narrow, and can close."], "caution": "Some of these results are doubtful; see the notes after them.", "structure": {"cell": {"a": 2.88, "c": 12.26}, "sites": [["Ag", "2c", "1/3", "2/3", 0.25], ["Al", "2a", 0, 0, 0], ["O", "4f", "1/3", "2/3", 0.0779]], "relaxed_in": "r²SCAN", "starting_structure": "a measured one from the Crystallography Open Database"}, "values": {"formation_energy_with_its_atom_put_in_its_element_eV": 11.77, "the_same_with_no_atom_moved_eV": 12.94, "element_as": "fcc Al (space group Fm-3m)", "change_of_net_moment_muB": 3.0}, "ground_state": {"method": "r²SCAN", "program": "dft", "energy_above_hull_meV_per_atom": 0, "magnetic_order": "none"}, "notes_on_the_results": {"notes": ["Relaxing moves the nearest atoms: 6 O by 0.18 Å outwards.", "The crystal's gap in r²SCAN is 1.90 eV, and the vacancy leaves 3.0 empty states in it, about 0.3 eV above the valence band. Its filled levels lie up to about 0.2 eV above the valence band.", "Many real oxides, nitrides and halides trap a hole on one or two anions beside a cation's vacancy, and a functional without exact exchange tends to spread it. So such a vacancy's empty levels may lie much deeper in the gap, and nothing here shows that it is a shallow acceptor.", "A learned potential (PET-OMat) gave DFT its first guess, and found no other low minimum by pushing the atoms around this vacancy. Three further starting structures for DFT had a new bond between two of the vacancy's anions. Those gave no clearly lower form. Also relaxed: the same site from a starting structure with bonded anions, 1.56 eV higher (its largest move is O's 0.74 Å and its shortest new contact is O–O at 1.49 Å)."]}, "run_times": {"this_property": ["The learned potential PET-OMat, relaxations of a supercell with a vacancy (95 atoms, 1 defect position): 48 s on 16 vCPUs (AMD EPYC).", "r²SCAN relaxation in a fixed cell, 9 runs (2×2×2 k-mesh): from 22 s (95 atoms, 5 steps) to 83 s (95 atoms, spin-polarised, 5 steps) on 16 vCPUs (AMD EPYC), summing to 9.2 min.", "r²SCAN single point, 14 runs (95 atoms, spin-polarised): from 30 s to 3.5 min (both of those: 2×2×2 k-mesh) on 16 vCPUs (AMD EPYC), summing to 16 min.", "r²SCAN single point, 2 runs (8 atoms): 5 s (96 k-points) and 5 s (324 k-points) on 4 vCPUs (AMD EPYC).", "r²SCAN single point, 2 runs (95 atoms, 2×2×2 k-mesh, spin-polarised): 4.7 to 8.3 min each on 16 vCPUs (AMD EPYC).", "Together these used 11 vCPU-hours.", "Its runs, timed or not, include those on the perfect crystal, but not any shared ones behind its element's energy."]}}